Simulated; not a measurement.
{"formula": "C6H5Br3Se", "space_group": "C2/c", "property": "surface energy and band edges", "of": {"face": "(0 1 0)", "termination": "half a plane of Br, with 2 Se at 1.34 Å beneath it as cut"}, "method": {"name": "r²SCAN+rVV10 on a slab, with HSE06 for the band edges that are marked so", "program": "dft", "known_error": "In our tests on ten faces, ionisation energies were on average 0.4 eV off in HSE06 and 0.8 in r²SCAN, and up to 1.1 and 1.7 too low (MgO), and seven faces' affinities 0.3 and 0.4 eV off on average, and up to 0.9 and 1.2; the surface energy is untested."}, "notes": ["The band edges are the crystal's own, and leave out the face's states in the gap.", "Layers, chains or molecules can stay where the learned potential left them, with forces under the limit, so the outer atoms' moves are unsure.", "The cut leaves half of one plane on each side, and a face that ends in a whole plane can have very different values.", "The cut breaks only long contacts, 4.7 H–Br (2.96 Å) per nm², for the two new faces together.", "The slab is bare and stoichiometric. A learned potential (PET-OMat) chose its cut and starting positions, from which r²SCAN+rVV10 relaxed it, with its middle held. A reconstruction may have been missed.", "The remaining notes are on the crystal's structure and ground state.", "The gap in r²SCAN+rVV10 is typically 20 to 30% too narrow, by our tests."], "values": {"surface_energy_J_per_m2": 0.17, "ionisation_energy_eV": 6.66, "electron_affinity_eV": 4.84, "ionisation_energy_hse06_eV": 6.93, "electron_affinity_hse06_eV": 4.58, "gap_at_face_eV": 1.69, "filled_surface_states_above_valence_top_eV": 0.13, "tensile_surface_stress_averaged_over_directions_N_per_m": 0.1, "outer_atoms_move_out_from_slab_middle_A": {"Br": -0.15}}, "structure": {"cell": {"a": 11.316, "b": 22.264, "c": 8.004, "beta": 110.8}, "sites": [["C", "8f", 0.0459, 0.131, 0.0245], ["C", "8f", 0.054, 0.2393, 0.0231], ["C", "8f", 0.0776, 0.2418, 0.544], ["C", "8f", 0.0851, 0.1346, 0.5427], ["C", "8f", 0.1153, 0.1842, 0.0577], ["C", "8f", 0.1484, 0.1894, 0.5771], ["H", "8f", 0.0938, 0.0881, 0.0505], ["H", "8f", 0.1079, 0.2806, 0.0464], ["H", "8f", 0.125, 0.285, 0.5719], ["H", "8f", 0.2178, 0.1817, 0.1096], ["H", "8f", 0.2507, 0.1912, 0.6297], ["Se", "8f", 0.1815, 0.0607, 0.5912], ["Br", "4e", 0, 0.6197, 0.25], ["Br", "4e", 0, 0.9995, 0.25], ["Br", "8f", 0.1779, 0.4139, 0.1132], ["Br", "8f", 0.1782, 0.4144, 0.5638]], "relaxed_in": "r²SCAN+rVV10", "starting_structure": "a measured one from the Crystallography Open Database", "slab": {"atoms": 120, "thickness_A": 22.3, "surface_cell": {"a": 8.0, "b": 11.32, "gamma": 110.8}}}, "ground_state": {"method": "r²SCAN+rVV10", "program": "dft", "energy_above_hull_meV_per_atom": 134, "magnetic_order": "none"}, "notes_on_the_results": {"notes": ["Another cut of this face gives 0.17 J/m².", "Another cut of this face gives 0.12 J/m²."]}, "run_times": {"this_property": ["The learned potential PET-OMat, first guess at the structure, which DFT may not use (60 atoms): 19 s on 4 vCPUs (AMD EPYC).", "The learned potential PET-OMat, screening and relaxations of candidate slabs, 4 runs: from 4.0 min (at most 128 atoms, 1 face) to 20 min (at most 128 atoms, 9 faces) on 16 vCPUs, summing to 45 min.", "r²SCAN+rVV10 relaxation in a fixed cell, 11 runs (4 k-points, cell with vacuum): from 29 s (60 atoms, 6 steps) to 5.7 min (180 atoms, 8 steps) on 16 vCPUs (Intel Xeon), summing to 19 min.", "r²SCAN+rVV10 single point, 19 runs: from 14 s (60 atoms, 4 k-points, cell with vacuum) to 95 s (180 atoms, 6 k-points, cell with vacuum) on 16 vCPUs (Intel Xeon), summing to 11 min.", "r²SCAN+rVV10 single point with band energies, 7 runs: from 11 s (60 atoms, 12 k-points, bands at 1 k-point) to 3.8 min (180 atoms, 4 k-points, bands at 14 k-points, cell with vacuum) on 16 vCPUs (Intel Xeon), summing to 11 min.", "HSE06 single point with band energies (60 atoms, 9 k-points, bands at 5 k-points): 43 s on 32 vCPUs (Intel Xeon).", "HSE06 single point, 5 runs (cell with vacuum): from 86 s (60 atoms, 4 k-points) to 4.2 min (120 atoms, 2 k-points) on 16 vCPUs (Intel Xeon), summing to 10 min.", "Together these used 26 vCPU-hours.", "These runs were for 6 cuts of its faces together."]}}